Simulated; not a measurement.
{"property": "adsorption energy", "adsorbate": "MoO2Cl2", "adsorbate_name": "dichlorodioxomolybdenum", "adsorbate_formula": "Cl2MoO2", "surface": "a free monolayer of WSe₂", "series": ["Adsorption of compounds of Mo on a free monolayer of WSe₂, changing the ligands", "Adsorption of MoO2Cl2 on layered materials, changing the material"], "definition": "The energy of the slab with one adsorbate, less those of the relaxed clean slab and the free adsorbate, so that a negative one means binding. It has no zero-point, thermal or spin–orbit term.", "method": "Plane-wave PAW DFT, with a dipole correction and Gaussian smearing of 0.01 eV, extrapolated to none. r²SCAN+rVV10 relaxed the slabs at a cutoff of 570 eV with a shifted 2×2 mesh. rev-vdW-DF2, RPBE-D3, HSE06-D3 and ωB97M-V are self-consistent single points on those structures, at 510 eV (570 for ωB97M-V). D3 is the dftd3 library's, with zero damping for RPBE and Becke–Johnson damping for HSE06. The free adsorbate is in a box, at Γ. The DFT code's cutoffs are the middle of a smooth edge, and its single points have its search for lower electronic states. The slab's runs have no spin, and that with the adsorbate was tested for a magnetic state.", "slab": "The sheet has the bulk crystal's lattice, and one atom is held so that it can't drift. Its cell has 32 Se and 16 W, and one adsorbate on one side, which is 0.66 per nm².", "search": "The learned potential PET-MAD with D3 and another learned potential proposed poses from 208 starts and 48 further moves. DFT took a few steps in 10 trials, and went on to relax 4. The search was for the whole molecule, and didn't look for its reactions, whose products may lie much lower. Starts were put in contact, so a barrier may lie between the gas and a structure here.", "known_errors": "Against 9 measured energies of hydrocarbons, N₂ and CO on graphite or graphene, r²SCAN+rVV10 passed our check. It missed them by 0.01 eV on average (3% of their mean), and changes between like cases by 0.02 eV (7%). The other methods' errors in the energies were 6% in rev-vdW-DF2 and 6% in RPBE-D3. None of those adsorbates had Cl or Mo, so this case counts as unchecked. In 76 adsorptions of molecules on silicon and, less often, its oxide and nitride, mostly weak ones, the mean differences from our values corrected to CCSD(T) were 8% (0.05 eV) for r²SCAN+rVV10, 10% for rev-vdW-DF2, 12% for ωB97M-V, 15% for RPBE-D3 and 17% for HSE06-D3. In 70 random cases, two searches that were at least as thorough as this one differed by over 0.05 eV in five (by up to 1.2 eV, or about 50%), and in a sixth only one of them found a minimum with the molecule whole. So a lower structure is missed in a few per cent or more. In 25 cases, 1.3 to 2 times the area moved the energy by 0.02 eV on average (1%), and 0.19 at most. In 27 cases on nine crystalline faces, a slab half as thick again moved it by 0.01 eV on average (1%) and 0.08 at most, but on rutile TiO₂(110) the thickness moved it by up to 0.3 eV (12%).", "adsorption_energy_eV": {"r²SCAN+rVV10": -0.43, "rev-vdW-DF2": -0.37, "RPBE-D3": -0.55, "HSE06-D3": -0.78, "ωB97M-V": -0.5}, "agreement": "The 5 functionals agree on the sign. They span 0.41 eV, or 95% of r²SCAN+rVV10's value.", "in_r²SCAN+rVV10": {"geometry": {"about": "A bond here is a distance within 0.4 Å of the sum of two covalent radii, or 0.3 Å with H.", "binding": "No atom of it is within bonding distance of the surface, and it has no ordinary hydrogen bond.", "pair_that_comes_nearest_to_a_bond_ang": {"adsorbate Mo to surface Se": 3.72}, "height_of_its_lowest_O_over_the_outermost_Se_ang": 2.85, "its_most_changed_bonds_free_and_adsorbed_ang": {"Mo–O": [[1.675, 1.68], [1.675, 1.674]], "Mo–Cl": [[2.249, 2.252], [2.249, 2.252]]}, "largest_move_in_the_slab_but_for_H_ang": {"Se": 0.01}, "shortest_distance_to_its_periodic_images_ang": 9.45}, "parts_of_the_energy_eV": {"straining_the_slab": 0.0, "straining_the_adsorbate": 0.01, "joining_the_two_in_those_shapes": -0.44}, "rVV10's_term_within_the_whole_eV": -0.31, "bader_charges_e": {"net_on_the_adsorbate's_atoms": -0.04}, "dipole_of_the_free_adsorbate_debye": 1.22, "shift_of_the_vacuum_level_on_adsorption_eV": 0.15, "vibrations": {"about": "Harmonic and unscaled. The slab is fixed. Modes against the surface are rough, and those under 100 cm⁻¹ aren't listed.", "free_per_cm": [1036, 1007, 458, 440, 344, 240, 207, 177, 117], "adsorbed_per_cm": [1030, 996, 453, 435, 345, 243, 206, 173, 115], "change_of_zero_point_energy_on_adsorption_eV": 0.01}, "structure": {"about": "In Å, from the slab's nearest atom, with z along the outward normal.", "cell_ang": [[13.2, 0.0, 0.0], [-6.6, 11.431, 0.0], [0.0, 0.0, 24.0]], "adsorbate": ["Mo -0.36 0.21 3.70", "O -0.70 0.41 5.32", "O -1.61 0.93 2.85", "Cl -0.28 -2.00 3.27", "Cl 1.60 1.24 3.27"], "nearest_atoms_of_the_slab": ["Se 0.00 0.00 0.00", "Se -1.65 2.86 0.01", "Se -3.30 0.00 0.01", "Se 1.65 2.87 0.00", "Se -1.66 -2.86 0.00", "Se 3.30 0.00 0.01", "Se 1.65 -2.86 0.01", "W -1.65 0.96 -1.66", "Se -4.95 2.86 0.01", "W 0.00 -1.91 -1.66"]}}, "orbital_levels_from_the_vacuum_eV": {"about": "A thin slab's edges differ from a thick crystal's, and may be those of either face. An empty level within 1.2 eV of the vacuum is left out.", "r²SCAN+rVV10": {"clean_slab_over_the_whole_zone": {"highest_filled": -5.35, "lowest_empty": -3.65}, "free_adsorbate": {"highest_filled": -8.68, "lowest_empty": -4.51}, "clean_slab_on_the_mesh": {"highest_filled": -5.4, "lowest_empty": -3.58}, "with_the_adsorbate_on_the_mesh": {"highest_filled": -5.56, "lowest_empty": -4.56, "shares_of_those_on_the_adsorbate": [0.0, 0.98]}}, "HSE06": {"clean_slab_over_the_whole_zone": {"highest_filled": -5.48, "lowest_empty": -3.44}, "free_adsorbate": {"highest_filled": -9.54, "lowest_empty": -4.26}, "clean_slab_on_the_mesh": {"highest_filled": -5.54, "lowest_empty": -3.36}, "with_the_adsorbate_on_the_mesh": {"highest_filled": -5.7, "lowest_empty": -4.3, "shares_of_those_on_the_adsorbate": [0.0, 0.98]}}}, "runs_below": "They are those on the slab with its adsorbate, and any that ran out of memory. The references' had like inputs, and are left out with their warnings. The first steps were stopped after six on purpose, which the DFT code can call a failure.", "run_times": ["relaxations with a learned potential, and not DFT (53 atoms): 23 s on one shared H100.", "search for poses with the learned potential PET-MAD-S 1.6.0 and D3 (53 atoms): 473 s on 16 vCPUs (AMD EPYC).", "r²SCAN+rVV10 first steps from several poses in the DFT code, 3 runs (53 atoms): 405 to 835 s each on 8 vCPUs (AMD EPYC).", "r²SCAN+rVV10 relaxation (53 atoms): 84 s on 8 vCPUs (AMD EPYC).", "r²SCAN+rVV10 forces at displaced structures, for vibrations, in the DFT code (53 atoms): 2,435 s on 8 vCPUs (AMD EPYC).", "r²SCAN+rVV10 single point, 2 runs (53 atoms): 439 to 510 s each on 16 vCPUs (AMD EPYC, Intel Xeon).", "rev-vdW-DF2 and RPBE single points (53 atoms): 94 s on 8 vCPUs (AMD EPYC).", "HSE06 single point (53 atoms): 26 s on one H100.", "ωB97M-V single point (53 atoms): 64 s on one H200."]}